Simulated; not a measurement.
{"film": "RhSi", "face": "MnP-type RhSi(011)", "precursor": "RhF6", "co_reactants": ["SiH3Cl"], "about": "A calculated cycle of thermal atomic layer deposition (ALD), in growth on one face of the film itself, so it says nothing of nucleation on another material. Its values are calculated, and use a measurement only where they say so. The precursor and the process may never have been tried, and volatility wasn't calculated. * marks an adsorbed species, (g) a gas and (s) a solid. Formulas show which atoms are joined, and no multiple bonds.", "caveat": "In rev-vdW-DF2's tests of this slab with Cl, CO and an adatom, a finer k-mesh than the energies' moved an energy of adsorption by up to 0.02 eV (1.2%), and more held layers by 0.05 eV (3.8%), where the percentages are of those energies' mean size. The film is taken to be this form of the crystal, though it may grow in another, or be amorphous.", "series": ["Thermal ALD on MnP-type RhSi(011) with SiH3Cl, in which the metal's precursor changes", "Thermal ALD on MnP-type RhSi(011) from RhF6, in which the co-reactant changes", "Thermal ALD from RhF6 and SiH3Cl, in which the film or its face changes"], "conditions": "RhF6 at 10 Pa for 2 s, then SiH3Cl at 100 Pa for 10 s, each followed by 5 s in vacuum.", "method": {"slab": "The slab was cut from the crystal at rev-vdW-DF2's lattice (a = 5.570, b = 3.107, c = 6.393 Å), and is 7.0 Å thick, with its lowest 50% of atoms held and Si outermost. In rev-vdW-DF2 it had the lowest surface energy of 38 endings of 9 low-index faces that aren't polar, each in its smallest cell, at chemical potentials midway between those of the film's equilibria with its two neighbouring solids.", "dft": "Plane-wave PAW DFT in our DFT code. Each adsorbed fragment and each step was calculated alone on a slab about 11 to 14 Å wide. Learned potentials proposed poses and paths, and rev-vdW-DF2 gave the structures and the adsorbates' harmonic vibrations. r²SCAN+rVV10, optB88-vdW and RPBE are single points on those. optB88-vdW is close kin to rev-vdW-DF2, so their agreement shows little. RPBE has no dispersion, and can leave a molecule unbound on those structures, which acts as a false barrier to its landing, so its kinetics means little for bulky precursors.", "network": "The steps were listed by rule: the loss of each ligand, the scissions of small fragments, chosen transfers of H and of ligands, and the ways to volatile products. A step outside that list may be faster. A metal complex or silane that any of our cycles doses is taken only in the pose in which it lands, even where a step makes it on the face. Some have a form that is lower by 0.2 to about 2 eV, so such a step can be far too slow.", "rates": "Harmonic transition-state theory, on the adsorbates' own modes less a saddle's lowest, with those under 50 cm⁻¹ raised to that, and ideal gases with their full entropy. There's no tunnelling, and equivalent paths count once. Diffusion and a molecule's landing in its adsorbed state are assumed to have no barrier. An atom joins or leaves a solid, with no barrier, as a bare adatom. On a flat face a lone one usually lies well above the solid, so the last ligand may leave more easily at a real step or island. A metal atom can also do so with one of the face's O, as at a kink, and in a further run with one halogen. Either can give etching, which may or may not be real. Where DFT's layers of a compound film's own elements, or of Al or Zn, gather into islands, atoms also pass straight between those and the solids, which can speed etching as well as growth, though a step's values are a lone adatom's. Other atoms first have to leave theirs.", "simulation": "Our own mean-field rate equations, with 15 sites a nm² and nothing fitted to measurements, ran from the clean face for up to 100 cycles. Residues can go on building up for thousands, so even a growth that isn't marked as still changing may later fall, or stop. By-products never return, one with a metal, Si or B but no C or H leaves no faster than its vapour pressure in that functional allows (where it isn't also a reactant, and the calculated solids and 100 Pa of O2 can make it up; RPBE's is often many powers of ten above the others', and can give false etching), and the face keeps its structure. In a cycle, residues stay on top and block the face, and a solid that their chemical potentials favour is only noted. The precursor was also run by itself, on the steps that all its cycles on this face share, and once more with its metal's carbides, nitrides, oxides and phosphides free to grow and one atomic layer of the film within reach. Any carbon of its own can also become graphite, with no barrier, in a third such run, and in no other. In those three its own O, and its N except on a nitride, are crowded as its other fragments are. No other solid has a surface of its own, so the model can miss the growth of an oxide that ends a real window. The cycles ended sooner only where they repeated exactly, or were very slow to integrate. Any others are marked as still changing if their deposit varied by over 5% plus 0.005 atoms a nm² in the last 30, unless they swing. A swing's mean can depend on the time steps. The metal and each calculated compound of the film's two elements can grow, with no barrier to nucleation or to mixing, though a bare metal atom reaches a compound only through its pure solid, and one atomic layer of the earlier film can react in each cycle, or in the whole of a reactant's run by itself. Many windows rest on that depth. Si or B that nothing takes up stays adsorbed, so its dose limits itself by assumption. Bare foreign adatoms that are under 1e-20 a site name no solid, unless the face also holds islands of them, or bare carbon chains. A gas whose solids weren't calculated is assumed to have another halide's vapour pressure: RhCl3 takes RhI3's. In rev-vdW-DF2 at 300 °C, 37 pairs of one metal's like chlorides, bromides and iodides, of which at least one was under 100 Pa, differed by a mean 0.8 powers of ten (6% of the free energy of vaporisation), and Mo's and Rh's fluorides by up to 4.", "crowding": "A fragment's binding weakens as in DFT's layers of it, or of one with the same two or more atoms other than H, and steeply beyond the densest, which a small cell can make too sharp for a large ligand. Any other, and NH3, is raised by the layer's spreading pressure times its van der Waals footprint, and if it's volatile by at most its binding. Any attraction in DFT's layers is left out, unless single atoms gather into islands. A gas with a calculated vapour pressure counts as volatile above 1e-4 Pa, a sharp switch that can itself start or stop the growth. Only this cycle's own layers lend their curves, so another cycle on this face may crowd the same fragment differently. A molecule that may lie on top of the layer takes almost no room, so one that evaporates slowly can pile up past a layer. A metal complex's saddle is raised as its reactants are, and any other by the mean of its two sides. There are no hydrogen bonds between unlike species, so NH3 and H2O are hindered too much. In 5678 of our rev-vdW-DF2 calculations of a fragment or a saddle in a layer of another, made after this rule was chosen, the mean rise was 0.52 eV, and 0.80 eV by this rule, whose mean error was 0.50 eV (77% of the rises' mean size). 40% of those layers were of O, CO, Cl or F, and 75% on pure metals. A full layer can jam, since a step's products need their whole size in it, which can give a false lack of growth. Growth can be very sensitive to those sizes: making one residue 7% smaller cut one cycle's a hundredfold, and giving fragments that differ only in H their own sizes, in place of one, moved some onsets by over 200 K, in several functionals alike. The model also assumes that H crowds only H, that bare metal atoms crowd only each other, that a co-reactant's own O, N, halogen, Si, B, Al or Zn species crowd only each other (but for O beside a halide or oxide precursor), and that all the rest crowd each other. In DFT's layers those groups do crowd each other. The assumption stands in for a real layer's defects and for reactions on top of it, so the groups' amounts can add up to more than a real face holds. One further run has a single group."}, "checks_against_measurements": ["This model missed our pass mark against published processes (70% of each outcome right, and temperatures within 50 K, better than guessing their median and 75% in order). So did an earlier version, whose cases guided its changes. It ran at its own doses, on flat faces, and is fitted to no case, but wasn't built blind to any. Growth counted, self-limited or not, at any temperature that the paper tried, unless one foreign solid stayed favoured. The figures are rev-vdW-DF2's. Its new cases are too few for a pass. Of 6 processes that grew the metal, it grew it in 3, but all of those are just old cases with one more dose. In 6 that grew an oxide or a nitride, it grew no metal, but nothing else either. For 7 precursors, its temperatures of decomposition were a mean 219 K from the published ones (42% of the absolute temperature; +162 K with its sign), or 120 K (23%; +40 K) if their carbon can become graphite, against 85 K for guessing their median. Many of the published ones are only upper bounds, and one is disputed. On the old cases, which are no test of the changes, it grew the metal in 19 of the 24 that did (RPBE in 4, and rev-vdW-DF2 in 2 if every adsorbate crowds every other), and wrongly in 3 of the 11 that didn't. It was off by 78 K (16%; +58 K) in 18 lowest reported temperatures of growth, against 47 K for guessing, and by 267 K (50%; +255 K) in 8 of decomposition, or 126 K (24%; +37 K) with graphite, against 86 K. Temperatures outside 50 to 650 °C count as those ends, and without graphite 9 of the 15 precursors didn't decompose below 650 °C. Most of the processes that grew the metal burn the ligands of Ru, Rh or Ir, and none confirms the model's growth from a chloride, or of a silicide or an aluminide.", "Against the tabulated enthalpies of 26 whole reactions of 12 precursors (halides, carbonyls and RuO₄), for each molecule of precursor, the mean absolute error was 1.57 eV (47% of the mean size) in rev-vdW-DF2, 1.59 (47%) in r²SCAN+rVV10, 1.94 (57%) in optB88-vdW and 1.76 (52%) in RPBE. Every one was too far uphill in every method, so the methods' spread doesn't show this error. VASP repeated three of them in all but RPBE, and was a further 0.05 to 0.36 eV uphill (2% to 13% of the error). In rev-vdW-DF2, 93 differences between them of over 0.3 eV (5.1 on average) were 15% off, and 95% had the right sign. So rev-vdW-DF2 missed our pass mark (0.5 eV and 15%). For 3 that burn two precursors' ligands, the mean absolute error was 5.53 eV (8.9% of the mean size) in rev-vdW-DF2, 4.46 (7.1%) in r²SCAN+rVV10, 5.67 (9.1%) in optB88-vdW and 4.88 (7.8%) in RPBE. So rev-vdW-DF2 missed our pass mark (the same).", "Against 15 barriers of small molecules on Ru, Rh, Ir and NiAl, derived from measurements (three are those of functionals that match molecular beams, one of them RPBE), the mean absolute error was 0.41 eV (46% of the mean size) in rev-vdW-DF2, 0.50 (55%) in r²SCAN+rVV10, 0.35 (39%) in optB88-vdW and 0.16 (18%) in RPBE. On average rev-vdW-DF2 put the 7 from the gas 0.56 eV (77%) too low, the 5 splittings on the surface 0.29 eV (31%) too low and the 3 recombinations 0.28 eV (22%) too high. In rev-vdW-DF2, 29 differences between them of over 0.2 eV (0.87 on average) were 58% off, and 86% had the right sign. So rev-vdW-DF2 missed our pass mark (0.2 eV and 25%, with differences under 50% off and 85% right in sign). RPBE met it. Trends between faces are barely tested. No measured case had a halogen, a precursor or a large ligand, or was on Mo or a silicide.", "Against 9 binding energies of H, O and small molecules on Ru, Rh and Ir, derived from measurements, the mean absolute error was 0.33 eV (29% of the mean size) in rev-vdW-DF2, 0.49 (43%) in r²SCAN+rVV10, 0.33 (29%) in optB88-vdW and 0.29 (25%) in RPBE. In rev-vdW-DF2, all of them were too strong. RPBE's error is mostly that of NH₃ and two alkanes, which it binds too weakly or not at all. In rev-vdW-DF2, 7 differences between them of over 0.2 eV (0.61 on average) were 25% off, and 100% had the right sign. So rev-vdW-DF2 missed our pass mark (0.2 eV and 25%, with differences under 50% off and 85% right in sign). Trends between faces are barely tested. No measured case had a halogen, a precursor or a large ligand, or was on Mo or a compound."], "this_network": {"fragments": 49, "steps": {"with a saddle": 54, "with no saddle on their lowest proposed path": 6, "with an estimated top": 7, "dropped, since a fragment of theirs falls apart by itself": 2}, "layers": 9}, "how_steps_are_given": "Each functional's list is the reaction energy and the barrier (electronic, in eV), and log10 of the rate constant per second at 200, 300 and 400 °C. All are for the bare face, and count from reactants that lie apart, so crowding changes them. A rate is the constant times each reactant's coverage, and a landing's is for one site at its dose's pressure. The bonds and the prefactor are rev-vdW-DF2's, and the prefactor goes with the electronic barrier at 300 °C. The lists of fastest steps rank only scissions, chosen transfers and desorption, and not additions or most other reverse steps, which may be faster.", "cycle": {"simulation": "rev-vdW-DF2's at 275 °C", "outcome": "self-limited growth; a dose converts or removes nearly all of the main solid within reach, so the amounts may depend on that assumed depth", "its last cycle's balance for each Rh atom, to two figures, without traces but with side reactions, which an endless supply of gas can make huge": "1.1 RhF6(g) + 6 SiH3Cl(g) → 0.33 Rh3Si4(s) + 1.1 SiF4(g) + 0.14 SiHCl3(g) + 0.18 SiHF3(g) + 2.7 SiCl2(g) + 0.53 SiF2(g) + 8.7 H2(g) + 0.19 HCl(g)", "route": "One closed route along that cycle's net flows, for one unit of Rh3Si4. Others run beside it, so its net reaction needn't be the balance.", "net": {"reaction": "3 RhF6(g) + 17 SiH3Cl(g) → Rh3Si4(s) + 9/2 SiF4(g) + 17/2 SiCl2(g) + 51/2 H2(g)", "electronic energy, and free energy at 200, 300 and 400 °C with each gas at 1 bar, in eV": {"rev-vdW-DF2": [-39.54, -50.74, -52.83, -54.95], "r²SCAN+rVV10": [-38.54, -49.75, -51.83, -53.95], "optB88-vdW": [-38.72, -49.92, -52.01, -54.13], "RPBE": [-36.83, -48.03, -50.12, -52.23]}, "agreement": "The functionals agree on the sign at 300 °C, where they differ by up to 2.71 eV, or 5% of its mean size.", "by_other_methods": {"about": "Enthalpy at 298 K, partly from measurement. The gases and the solid's free atoms are in each method, in Gaussians, with rev-vdW-DF2's vibrations. The atoms condense by their elements' measured enthalpies of sublimation (CRC Handbook, 2000), and a compound forms from its elements in rev-vdW-DF2. It has no spin–orbit coupling, whose lowering of a heavy atom would put deposition further downhill. No rate or simulation uses it. Against the tabulated enthalpies of 12 reductions of gaseous halides and oxides by H₂, the mean absolute error was 0.46 eV (20% of the mean size) in ωB97M-V, 0.55 (23%) in ωB97M(2) and 0.35 (15%) in CCSD(T). So ωB97M-V missed our pass mark (0.5 eV and 15%). On the 26 reactions by which the slabs' methods were checked, the mean absolute error was 0.72 eV (21% of the mean size) in ωB97M-V, 0.85 (25%) in ωB97M(2) and 0.32 (9.4%) in CCSD(T). On the 3 that burn ligands, the mean absolute error was 1.68 eV (2.7% of the mean size) in ωB97M-V, 1.68 (2.7%) in ωB97M(2) and 0.32 (2.1%) in CCSD(T) (on the 1 that gave a value). No scored case had Rh or Ir.", "enthalpy_at_25_°C_eV": {"CCSD(T)": -50.37, "ωB97M-V": -49.54, "ωB97M(2)": -46.47}}}, "doses": [{"dose": "RhF6", "sum": "3 RhF6(g) + 6 Si* → 3/2 Rh2Si(s) + 9/2 SiF4(g)", "steps": [{"step": "RhF6(g) → RhF6*", "times": "3", "rev-vdW-DF2": [-6.28, 0.0, 3.7, 3.7, 3.7], "r²SCAN+rVV10": [-6.87, 0.0, 3.7, 3.7, 3.7], "optB88-vdW": [-6.59, 0.0, 3.7, 3.7, 3.7], "RPBE": [-5.44, 0.0, 3.7, 3.7, 3.7]}, {"step": "RhF6* → RhF5* + F*, with no saddle by assumption", "times": "3", "note": "Many starts of RhF6* fell apart as they relaxed on the learned potential PET-MAD, so the simulation lets it split and rejoin with no saddle, beside any path that has one. DFT didn't test that.", "reaction_energy_eV": {"rev-vdW-DF2": -2.76, "r²SCAN+rVV10": -3.01, "optB88-vdW": -2.75, "RPBE": -2.4}}, {"step": "RhF5* → RhF4* + F*", "times": "3", "note": "In DFT further bonds parted beyond its top.", "rev-vdW-DF2": [-2.28, 0.07, 11.7, 11.8, 11.9], "r²SCAN+rVV10": [-2.4, 0.14, 11.0, 11.2, 11.4], "optB88-vdW": [-2.3, 0.06, 11.8, 11.9, 12.0], "RPBE": [-2.24, 0.08, 11.6, 11.7, 11.8], "bonds_at_the_saddle": "Rh–F 2.19 Å", "log10_prefactor": 12.4}, {"step": "RhF4* → RhF3* + F*", "times": "3", "note": "In DFT further bonds parted beyond its top.", "rev-vdW-DF2": [-1.14, 0.04, 12.0, 12.0, 12.1], "r²SCAN+rVV10": [-1.02, 0.11, 11.2, 11.4, 11.5], "optB88-vdW": [-1.05, 0.03, 12.1, 12.1, 12.2], "RPBE": [-1.53, 0.05, 11.9, 11.9, 12.0], "bonds_at_the_saddle": "Rh–F 2.17 Å", "log10_prefactor": 12.4}, {"step": "RhF3* → Rh* + 3 F*", "times": "3", "note": "In DFT further bonds parted beyond its top. No minimum was found for RhF2*, whose pieces stand for it.", "rev-vdW-DF2": [-3.72, 0.05, 12.6, 12.6, 12.7], "r²SCAN+rVV10": [-3.7, 0.1, 12.1, 12.2, 12.3], "optB88-vdW": [-3.78, 0.04, 12.6, 12.7, 12.7], "RPBE": [-3.64, 0.01, 12.9, 13.0, 13.0], "bonds_at_the_saddle": "Rh–F 2.26 Å", "log10_prefactor": 13.1}, {"step": "Rh* → Rh(s)", "times": "3", "reaction_energy_eV": {"rev-vdW-DF2": -0.7, "r²SCAN+rVV10": -0.77, "optB88-vdW": -0.65, "RPBE": -0.54}}, {"step": "3/4 Rh(s) + Si* → 1/4 Rh3Si4(s)", "times": "4", "reaction_energy_eV": {"rev-vdW-DF2": -0.84, "r²SCAN+rVV10": -1.01, "optB88-vdW": -0.78, "RPBE": -0.84}}, {"step": "Rh3Si4(s) → 3 RhSi(s) + Si*", "reaction_energy_eV": {"rev-vdW-DF2": -0.31, "r²SCAN+rVV10": -0.2, "optB88-vdW": -0.33, "RPBE": -0.3}}, {"step": "5/2 RhSi(s) → 1/2 Rh5Si3(s) + Si*", "times": "6/5", "reaction_energy_eV": {"rev-vdW-DF2": 0.69, "r²SCAN+rVV10": 0.85, "optB88-vdW": 0.67, "RPBE": 0.67}}, {"step": "2 Rh5Si3(s) → 5 Rh2Si(s) + Si*", "times": "3/10", "reaction_energy_eV": {"rev-vdW-DF2": 0.78, "r²SCAN+rVV10": 0.89, "optB88-vdW": 0.72, "RPBE": 0.79}}, {"step": "Si* + F* → SiF*", "times": "9/2", "rev-vdW-DF2": [0.32, 0.94, 2.8, 4.5, 5.8], "r²SCAN+rVV10": [0.34, 1.12, 0.9, 3.0, 4.5], "optB88-vdW": [0.36, 0.93, 2.9, 4.7, 5.9], "RPBE": [0.29, 1.13, 0.8, 2.9, 4.4], "bonds_at_the_saddle": "F–Si 1.75 Å", "log10_prefactor": 12.8}, {"step": "SiF* + F* → SiF2*", "times": "9/2", "rev-vdW-DF2": [-0.12, 0.36, 8.6, 9.3, 9.7], "r²SCAN+rVV10": [-0.19, 0.39, 8.3, 9.0, 9.5], "optB88-vdW": [-0.12, 0.36, 8.6, 9.3, 9.7], "RPBE": [0.07, 0.57, 6.4, 7.4, 8.2], "bonds_at_the_saddle": "F–Si 2.29 Å", "log10_prefactor": 12.4}, {"step": "SiF2* + F* → SiF3*", "times": "9/2", "rev-vdW-DF2": [0.37, 0.48, 7.2, 8.1, 8.8], "r²SCAN+rVV10": [0.34, 0.5, 7.1, 8.0, 8.7], "optB88-vdW": [0.34, 0.5, 7.1, 8.0, 8.7], "RPBE": [0.42, 0.59, 6.1, 7.2, 8.0], "bonds_at_the_saddle": "Si–F 1.95 Å", "log10_prefactor": 12.4}, {"step": "SiF3* + F* → SiF4*", "times": "9/2", "rev-vdW-DF2": [1.02, 1.72, -5.6, -2.5, -0.2], "r²SCAN+rVV10": [1.1, 1.78, -6.3, -3.0, -0.7], "optB88-vdW": [1.0, 1.74, -5.9, -2.7, -0.4], "RPBE": [0.69, 1.73, -5.8, -2.6, -0.3], "bonds_at_the_saddle": "F–Si 1.73 Å", "log10_prefactor": 12.6}, {"step": "SiF4* → SiF4(g)", "times": "9/2", "rev-vdW-DF2": [0.23, 0.23, 12.8, 13.1, 13.1], "r²SCAN+rVV10": [0.3, 0.3, 12.1, 12.4, 12.7], "optB88-vdW": [0.32, 0.32, 11.9, 12.3, 12.6], "RPBE": [-0.1, 0.0, 13.0, 13.1, 13.1], "log10_prefactor": 15.1}]}, {"dose": "SiH3Cl", "sum": "3/2 Rh2Si(s) + 17 SiH3Cl(g) → Rh3Si4(s) + 17/2 SiCl2(g) + 51/2 H2(g) + 6 Si*", "steps": [{"step": "SiH3Cl(g) → SiH3Cl*", "times": "17", "rev-vdW-DF2": [-0.61, 0.0, 5.0, 5.0, 4.9], "r²SCAN+rVV10": [-0.69, 0.0, 5.0, 5.0, 4.9], "optB88-vdW": [-0.55, 0.0, 5.0, 5.0, 4.9], "RPBE": [0.08, 0.08, 0.8, 1.1, 1.4]}, {"step": "SiH3Cl* → SiH2Cl* + H*", "times": "17", "rev-vdW-DF2": [-1.09, 0.18, 10.7, 11.1, 11.3], "r²SCAN+rVV10": [-1.2, 0.2, 10.5, 10.9, 11.1], "optB88-vdW": [-1.06, 0.13, 11.2, 11.5, 11.6], "RPBE": [-0.97, 0.17, 10.8, 11.1, 11.4], "bonds_at_the_saddle": "Si–H 1.59 Å", "log10_prefactor": 12.6}, {"step": "SiH2Cl* → SiHCl* + H*", "times": "17", "rev-vdW-DF2": [-0.07, 0.4, 9.8, 10.4, 10.9], "r²SCAN+rVV10": [-0.1, 0.44, 9.3, 10.0, 10.6], "optB88-vdW": [-0.13, 0.41, 9.6, 10.3, 10.8], "RPBE": [-0.14, 0.37, 10.1, 10.7, 11.2], "bonds_at_the_saddle": "Si–H 2.38 Å", "log10_prefactor": 13.9}, {"step": "SiHCl* → SiCl* + H*", "times": "17/2", "rev-vdW-DF2": [0.07, 8.4, 9.2, 9.8], "r²SCAN+rVV10": [0.09, 0.53, 8.0, 8.9, 9.5], "optB88-vdW": [0.06, 0.57, 7.6, 8.6, 9.3], "RPBE": [-0.14, 0.35, 9.9, 10.5, 10.9], "bonds_at_the_saddle": "Si–H 1.99 Å", "log10_prefactor": 13.5}, {"step": "SiCl* → Cl* + Si*", "times": "17/2", "rev-vdW-DF2": [-0.34, 0.39, 8.2, 8.9, 9.4], "r²SCAN+rVV10": [-0.35, 0.46, 7.4, 8.3, 8.9], "optB88-vdW": [-0.38, 0.4, 8.0, 8.7, 9.3], "RPBE": [-0.28, 7.1, 8.0, 8.6], "bonds_at_the_saddle": "Si–Cl 2.31 Å", "log10_prefactor": 12.3}, {"step": "SiHCl* + Cl* → SiHCl2*", "times": "17/2", "rev-vdW-DF2": [0.26, 0.31, 9.1, 9.7, 10.1], "r²SCAN+rVV10": [0.27, 0.32, 9.0, 9.6, 10.0], "optB88-vdW": [0.31, 0.34, 8.8, 9.4, 9.9], "RPBE": [0.35, 0.41, 8.0, 8.8, 9.3], "bonds_at_the_saddle": "Cl–Si 2.40 Å", "log10_prefactor": 12.4}, {"step": "SiHCl2* → SiCl2* + H*", "times": "17/2", "rev-vdW-DF2": [-0.15, 0.34, 10.1, 10.7, 11.1], "r²SCAN+rVV10": [-0.17, 0.39, 9.7, 10.3, 10.8], "optB88-vdW": [-0.2, 0.36, 10.0, 10.6, 11.0], "RPBE": [-0.19, 0.33, 10.3, 10.9, 11.3], "bonds_at_the_saddle": "Si–H 2.40 Å", "log10_prefactor": 13.7}, {"step": "SiCl2* → SiCl2(g)", "times": "17/2", "rev-vdW-DF2": [2.71, 2.71, -10.9, -6.1, -2.8], "r²SCAN+rVV10": [3.11, 3.11, -15.2, -9.6, -5.7], "optB88-vdW": [2.66, 2.66, -10.4, -5.7, -2.4], "RPBE": [1.89, 1.89, -2.3, 1.0, 3.3], "log10_prefactor": 17.7}, {"step": "5 Rh2Si(s) + Si* → 2 Rh5Si3(s)", "times": "3/10", "reaction_energy_eV": {"rev-vdW-DF2": -0.78, "r²SCAN+rVV10": -0.89, "optB88-vdW": -0.72, "RPBE": -0.79}}, {"step": "1/2 Rh5Si3(s) + Si* → 5/2 RhSi(s)", "times": "6/5", "reaction_energy_eV": {"rev-vdW-DF2": -0.69, "r²SCAN+rVV10": -0.85, "optB88-vdW": -0.67, "RPBE": -0.67}}, {"step": "3 RhSi(s) + Si* → Rh3Si4(s)", "reaction_energy_eV": {"rev-vdW-DF2": 0.31, "r²SCAN+rVV10": 0.2, "optB88-vdW": 0.33, "RPBE": 0.3}}, {"step": "2 H* → H2*", "times": "51/2", "note": "Its top is the highest of several saddles.", "rev-vdW-DF2": [0.52, 0.73, 6.4, 7.7, 8.5], "r²SCAN+rVV10": [0.69, 0.84, 5.3, 6.7, 7.7], "optB88-vdW": [0.55, 0.88, 4.9, 6.4, 7.5], "RPBE": [0.46, 0.84, 5.3, 6.7, 7.7], "bonds_at_the_saddle": "H–H 1.30 Å", "log10_prefactor": 14.1}, {"step": "H2* → H2(g)", "times": "51/2", "rev-vdW-DF2": [0.05, 0.05, 11.7, 11.7, 11.6], "r²SCAN+rVV10": [0.05, 0.05, 11.7, 11.7, 11.6], "optB88-vdW": [0.07, 0.07, 11.6, 11.5, 11.5], "RPBE": [-0.01, 0.0, 12.4, 12.3, 12.1], "log10_prefactor": 12.2}]}]}, "competing_reactions": {"fastest_steps_of_each_reactant_and_ligand": {"RhF6*": [{"step": "RhF6* → RhF5* + F*, with no saddle by assumption", "values": "as above"}, {"step": "RhF6* + Si* → RhF5* + SiF*", "note": "Its top isn't a converged saddle, but is held where a learned potential's was.", "rev-vdW-DF2": [-2.44, 0.0, 12.9, 12.8, 12.8], "r²SCAN+rVV10": [-2.67, 0.0, 13.0, 13.0, 13.0], "optB88-vdW": [-2.39, 0.01, 12.6, 12.6, 12.6], "RPBE": [-2.11, 0.1, 11.6, 11.8, 11.9], "log10_prefactor": 12.8}, {"step": "RhF6* → RhF5* + F*", "rev-vdW-DF2": [-2.76, 0.21, 10.6, 11.0, 11.3], "r²SCAN+rVV10": [-3.01, 0.15, 11.2, 11.5, 11.7], "optB88-vdW": [-2.75, 0.18, 10.9, 11.3, 11.5], "RPBE": [-2.4, 0.24, 10.3, 10.8, 11.1], "bonds_at_the_saddle": "Rh–F 2.60 Å", "log10_prefactor": 12.8}, {"step": "RhF6* → RhF6(g)", "rev-vdW-DF2": [6.28, 6.28, -50.5, -39.0, -31.0], "r²SCAN+rVV10": [6.87, 6.87, -56.8, -44.2, -35.4], "optB88-vdW": [6.59, 6.59, -53.8, -41.7, -33.3], "RPBE": [5.44, 5.44, -41.5, -31.6, -24.7], "log10_prefactor": 16.2}], "SiH3Cl*": [{"step": "SiH3Cl* → SiH3* + Cl*", "rev-vdW-DF2": [-1.13, 0.0, 12.2, 12.2, 12.2], "r²SCAN+rVV10": [-1.23, 0.01, 12.1, 12.1, 12.1], "optB88-vdW": [-1.12, 0.01, 12.1, 12.1, 12.1], "RPBE": [-1.08, 0.04, 11.8, 11.9, 11.9], "bonds_at_the_saddle": "Si–Cl 2.14 Å", "log10_prefactor": 12.2}, {"step": "SiH3Cl* → SiH2Cl* + H*", "values": "as above"}, {"step": "SiH3Cl* → SiH3Cl(g)", "rev-vdW-DF2": [0.61, 0.61, 9.8, 10.8, 11.5], "r²SCAN+rVV10": [0.69, 0.69, 8.9, 10.1, 10.9], "optB88-vdW": [0.55, 0.55, 10.4, 11.3, 11.9], "RPBE": [-0.08, 0.0, 13.0, 13.1, 13.1], "log10_prefactor": 16.2}]}, "the_precursor_alone": {"about": "One dose and purge of the precursor on the clean face at 400 °C, in rev-vdW-DF2's simulation.", "gases_given_off_less_taken_up_per_nm2": {"RhF6(g)": -25, "RhF5(g)": 20, "SiF4(g)": 7.5, "RhF4(g)": 1.2, "F(g)": 0.01, "F2(g)": 0.0069}, "left_on_each_nm2": {"F*": 19, "Rh*": 0.093}, "doubt": "For its gases to leave at 400 °C, the model's crowding has to weaken their binding: RhF5's by at least 4.1 eV and RhF4's by at least 3.3 eV. On a real face they may stay, or react in another way.", "one_of_its_routes": "RhF6(g) → RhF5(g) + F*", "steps": [{"step": "RhF6(g) → RhF6*", "values": "as above"}, {"step": "RhF6* → RhF5* + F*, with no saddle by assumption", "values": "as above"}, {"step": "RhF5* → RhF5(g)", "rev-vdW-DF2": [6.74, 6.74, -53.0, -40.6, -32.0], "r²SCAN+rVV10": [7.4, 7.4, -59.9, -46.4, -36.9], "optB88-vdW": [6.97, 6.97, -55.4, -42.6, -33.7], "RPBE": [5.47, 5.47, -39.4, -29.4, -22.4], "log10_prefactor": 18.7}]}, "by_thermodynamics": {"about": "Each reactant's most favourable overall reaction by itself or with the film, whatever its rate, among the calculated solids and this network's gases, by rev-vdW-DF2's free energy at 300 °C.", "RhF6": {"reaction": "21/4 RhSi(s) + RhF6(g) → 5/4 Rh5Si3(s) + 3/2 SiF4(g)", "electronic energy, and free energy at 200, 300 and 400 °C with each gas at 1 bar, in eV": {"rev-vdW-DF2": [-13.65, -14.09, -14.18, -14.28], "r²SCAN+rVV10": [-14.21, -14.65, -14.74, -14.84], "optB88-vdW": [-13.75, -14.18, -14.28, -14.37], "RPBE": [-13.3, -13.74, -13.84, -13.93]}, "agreement": "The functionals agree on the sign at 300 °C, where they differ by up to 0.90 eV, or 6% of its mean size."}, "SiH3Cl": {"reaction": "9/4 RhSi(s) + SiH3Cl(g) → 3/4 Rh3Si4(s) + 1/4 SiCl4(g) + 3/2 H2(g)", "electronic energy, and free energy at 200, 300 and 400 °C with each gas at 1 bar, in eV": {"rev-vdW-DF2": [-0.23, -0.56, -0.61, -0.68], "r²SCAN+rVV10": [-0.24, -0.56, -0.62, -0.68], "optB88-vdW": [-0.14, -0.47, -0.52, -0.59], "RPBE": [-0.05, -0.38, -0.44, -0.5]}, "agreement": "The functionals agree on the sign at 300 °C, where they differ by up to 0.18 eV, or 33% of its mean size."}}, "decomposition_in_the_gas": {"method": "Single points in Gaussian bases in our DFT code, on PBE0-D3(BJ) structures, for the single steps that a search with the learned potential OrbMol-v2 found likeliest. Saddles have transition-state theory's rates, and bonds that break without one a ceiling, from rejoining at every collision. The rates are for 10 Pa of the vapour in 100 Pa of N2, and are forward ones alone, so less is lost where the products rejoin. Surfaces, chains and routes of several steps aren't counted, and can be far faster. Against 5 measured rates of silanes' and aluminium alkyls' eliminations at high pressure, the rates were off by a mean factor of 18.1 in ωB97M-V, 19.8 in PBE0-D3(BJ) and 86.0 in r²SCAN-D4. As free-energy barriers, in ωB97M-V, 8 differences between them of over 0.2 eV (0.68 on average) were 29% off, and 100% had the right sign. So ωB97M-V missed our pass mark (tenfold, with differences under 50% off and 85% right in sign). No transition metal's rate was checked, nor the slowing at low pressure. These rates aren't in the simulation.", "RhF6": {"fastest_at_400_°C": "RhF6 → RhF5 + F", "doubts": ["The total lacks RhF6 → RhF4 + F2, which has no rate but may be faster."], "log10 of a ceiling on the calculated channels' forward rate per second at 200, 300 and 400 °C": {"ωB97M-V": [-1.2, 1.2, 2.8], "PBE0-D3(BJ)": [-3.8, -0.8, 1.2], "r²SCAN-D4": [-11.2, -6.3, -3.1], "ωB97M(2)": [-4.0, -0.9, 1.1], "CCSD(T)": [-1.9, 0.7, 2.3]}}, "SiH3Cl": {"fastest_at_400_°C": "SiH3Cl → SiHCl + H2", "log10 of the calculated channels' forward rate per second at 200, 300 and 400 °C": {"ωB97M-V": [-16.1, -11.2, -7.7], "PBE0-D3(BJ)": [-14.9, -10.2, -6.9], "r²SCAN-D4": [-14.4, -9.8, -6.6], "ωB97M(2)": [-17.2, -12.1, -8.5], "CCSD(T)": [-16.5, -11.5, -8.0]}}}}, "simulated_growth": {"about": "Simulated every 25 °C. Growth is the metal's atoms a nm² in the last cycle, and counts from 0.15. It's unlimited, as in chemical vapour deposition, if it's over 30 or if a dose of the precursor by itself still deposits over a quarter as much after 200 to 1,900 s of it, on the shared steps, which lack any traps or routes that this cycle's add. That deposit may then still be changing, by tenfold or more. What one reactant deposits otherwise is named at about that share, and etching is a net loss of the metal. Such rates assume an endless supply of gas. Self-limited growth needn't be saturated, since the cycle may clear the residues that stop a reactant by itself. A window is where growth is self-limited, the metal's share of the deposit is within 9 at.% of the film's, the precursor doesn't go on depositing with its residues, and no foreign solid is named. One is named only if it's favoured at the end of every dose (in unlimited growth, of the precursor's), among the elements and the incomplete set of compounds, nearly all binary, that were calculated. The face also has to hold over one atom a nm² of each of its foreign elements, even if only in whole ligands, so a solid may be favoured within a window too. Of several, the one that gains most for each of its atoms is named, though another may be more stable. All four functionals put every checked deposition from a halide, a carbonyl or RuO4 too far uphill, by about half of its enthalpy's mean size, so a lack of growth, or etching, may be false even where they agree.", "doubt": "RhF5 leaves as fast as its vapour pressure in the model allows at 175 to 200 °C in r²SCAN+rVV10; 175 °C in optB88-vdW. That rate is an upper bound, and the pressure can be several powers of ten off, so any etching, onset or end of growth there is unsure. In rev-vdW-DF2 at 275 °C more of the metal goes into Rh3Si4 than into RhSi. It counts as the film because the whole deposit is within 9 at.% of its composition. Up to 400 °C the film is etched as RhF5 in only some functionals (350 to 400 °C in RPBE), so that may be their error. In rev-vdW-DF2 at 150 to 400 °C a dose converts or removes nearly all of the main solid in the one layer within reach, so with a deeper reach it might go on. Near or below the simulated amounts of Cl* and F*, DFT's layers rebuild the face or react, so their saturation is unsure, and a real face may go on reacting. Whether rev-vdW-DF2 has a window rests on which adsorbates are assumed to crowd each other.", "rev-vdW-DF2": {"°C": [100, 150, 200, 250, 300, 350, 400], "Rh in a cycle": [0.033, 4.1, 8.5, 11, 12, 11, 11], "Si in a cycle": [0, 4.2, 11, 15, 15, 15, 15], "Rh from the precursor alone": [0, 0, 0, 0, 0, 0, 0], "at_125_°C_where_the_cycles_give_no_growth": {"left_on_each_nm2": {"F*": 18, "Cl*": 10}, "most_limiting_step": "SiH3Cl* → SiH2Cl* + H*, in the dose and purge of SiH3Cl. Its barrier on the bare face is 0.18 eV. Made ten times faster both ways, it raises the growth a few cycles later from 0.14 to 0.4, the most of 23 tried that pile up no residue. Over the last 20 of 200 more cycles the mean growth is 0.4 with that haste, and 0.14 without."}}, "r²SCAN+rVV10": {"°C": [100, 150, 200, 250, 300, 350, 400], "Rh in a cycle": [0.031, 0.086, 5.0, 9.1, 12, 12, 12], "Si in a cycle": [0, 0, 6.6, 12, 16, 16, 16], "Rh from the precursor alone": [0, 0, 0, 0, 0, 0, 0], "at_150_°C_where_the_cycles_give_no_growth": {"left_on_each_nm2": {"F*": 19, "Cl*": 10}, "most_limiting_step": "SiH3Cl* → SiH2Cl* + H*, in the dose and purge of SiH3Cl. Its barrier on the bare face is 0.20 eV. Made ten times faster both ways, it raises the growth a few cycles later from 0.086 to 0.3, the most of 24 tried that pile up no residue. Over the last 20 of 200 more cycles the mean growth is 0.3 with that haste, and 0.086 without."}}, "optB88-vdW": {"°C": [100, 150, 200, 250, 300, 350, 400], "Rh in a cycle": [0.066, 0.26, 9.7, 11, 12, 11, 11], "Si in a cycle": [0, 0, 13, 15, 15, 15, 15], "Rh from the precursor alone": [0, 0, 0, 0, 0, 0, 0], "at_125_°C_where_the_cycles_give_no_growth": {"left_on_each_nm2": {"F*": 18, "Cl*": 10}, "most_limiting_step": "SiH3Cl* → SiH2Cl* + H*, in the dose and purge of SiH3Cl. Its barrier on the bare face is 0.13 eV. Made ten times faster both ways, it raises the growth a few cycles later from 0.14 to 0.36, the most of 25 tried that pile up no residue. Over the last 20 of 200 more cycles the mean growth is 0.36 with that haste, and 0.14 without."}}, "RPBE": {"outcomes": {"50 to 125 °C": "no growth of RhSi, with solid RhF3 favoured", "150 to 325 °C": "no growth of RhSi", "350 to 650 °C": "etching; a dose converts or removes nearly all of the main solid within reach, so the amounts may depend on that assumed depth"}, "°C": [100, 150, 200, 250, 300, 350, 400], "Rh in a cycle": [0, 0, 0, 0, 0, -7.5, -7.5], "Si in a cycle": [0, 0, 0, 0, 0, -7.5, -7.5], "Rh from the precursor alone": [0, 0, 0, -0.16, "etches all within reach", "etches all within reach", "etches all within reach"], "at_325_°C_where_the_cycles_give_no_growth": {"left_on_each_nm2": {"F*": 19, "Cl*": 5.1}}}, "rev-vdW-DF2, if every adsorbate crowds every other": {"50 to 75 °C": "no growth of RhSi", "100 to 475 °C": "no growth of RhSi, with solid RhF3 favoured", "500 to 625 °C": "no growth of RhSi", "650 °C": "etching"}, "rev-vdW-DF2, if a metal atom can join or leave the film with one halogen, as at a kink": {"50 to 125 °C": "no growth of RhSi", "150 to 450 °C": "self-limited growth; a dose converts or removes nearly all of the main solid within reach, so the amounts may depend on that assumed depth", "475 to 650 °C": "etching; a dose converts or removes nearly all of the main solid within reach, so the amounts may depend on that assumed depth"}}, "one_simulated_cycle": {"about": "Cycle 4 of rev-vdW-DF2's simulation at 275 °C, on each nm². Only the largest amounts are given.", "doses": [{"dose": "RhF6", "gases_given_off_less_taken_up": {"RhF6(g)": -12, "SiF4(g)": 11, "SiF2(g)": 4.1, "RhF5(g)": 0.45, "RhF4(g)": 0.14}, "left_after_its_purge": {"F*": 19}, "change_in_solids": {"Rh2Si(s)": 8.6, "Rh3Si4(s)": -2.1, "Rh(s)": 0.71}}, {"dose": "SiH3Cl", "gases_given_off_less_taken_up": {"H2(g)": 100, "SiH3Cl(g)": -69, "SiCl2(g)": 31, "HCl(g)": 2.2, "SiHF3(g)": 2.1, "SiF2(g)": 2.0, "SiF4(g)": 1.9}, "left_after_its_purge": {"Si*": 15, "F*": 0.75}, "change_in_solids": {"Rh2Si(s)": -8.6, "Rh3Si4(s)": 6.0, "Rh(s)": -0.71}}]}, "simulated_window_up_to_400_°C": {"rev-vdW-DF2": "150 to 400 °C", "r²SCAN+rVV10": "175 to 400 °C", "optB88-vdW": "175 to 400 °C", "RPBE": "none", "agreement": "The functionals disagree on whether there is one.", "rev-vdW-DF2, if every adsorbate crowds every other": "none", "rev-vdW-DF2, if a metal atom can join or leave the film with one halogen, as at a kink": "150 to 400 °C", "caveat": "Within rev-vdW-DF2's window, a long dose of the precursor by itself favours solid RhF3. It might go on decomposing on that solid, which the model can't show, so a real window may end far lower.", "solids_within_a_cycle": "At 275 °C rev-vdW-DF2 favours solid RhF3 after RhF6, by 0.46 eV an atom. The model keeps such atoms on top, for another dose to remove, so a real film may be less pure, or that solid.", "self-limited growth, without the window's other conditions": {"rev-vdW-DF2": "150 to 400 °C", "r²SCAN+rVV10": "175 to 400 °C", "optB88-vdW": "150 to 400 °C", "RPBE": "none"}}}